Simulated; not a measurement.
{"layers_of": "CHC", "formula": "C2H", "series": "Only the coverage changes.", "face": "ε-TaN(10-11)", "about": "Part of a network of reactions for the thermal atomic layer deposition of TaN on itself. The slab was cut from the crystal at rev-vdW-DF2's lattice (a = 5.210, c = 2.913 Å), and is 9.2 Å thick, with its lowest 58% of atoms held and N outermost. In rev-vdW-DF2 it had the lowest surface energy of 12 endings with the film's own formula, of 4 low-index faces that aren't polar, each in its smallest cell. In rev-vdW-DF2's tests of this slab with Cl, CO and an adatom, a finer k-mesh than the energies' moved an energy of adsorption by up to 0.02 eV (0.7%), a wider cell (where the site was the same) by 0.006 eV (0.3%), and more held layers by 0.03 eV (1.1%), where the percentages are of those energies' mean size. Vibrations are taken on a rigid slab, so by the reduced mass the stretch of a bond to one of its N, other than H's, can be a quarter or more too low. The film is taken to be this form of the crystal, though it may grow in another, or be amorphous.", "method": "Plane-wave PAW DFT in our DFT code. rev-vdW-DF2 made the structures and vibrations, from starts that learned potentials proposed, and r²SCAN+rVV10, optB88-vdW and RPBE are single points on those structures. optB88-vdW is close kin to rev-vdW-DF2, so their agreement shows little. RPBE has no dispersion, so it binds large fragments too weakly, to the slab and to each other. A star marks what is adsorbed. Energies are electronic, with no zero-point energy unless they say so. PET-MAD ran with D3 dispersion. The slab is Ta48N48, with its lowest 56 atoms held, in a cell of 1.12 nm² by 27.5 Å, with a dipole correction. Its k-mesh is 2×2 shifted for structures and 3×3 shifted for energies, which are extrapolated from a Gaussian smearing of 0.2 eV. Each energy had a search for lower electronic states. rev-vdW-DF2's also tested for a magnet, and the other methods have spin only where it found one. Each layer is the lowest that was found with every copy whole and touching the slab, and with no atom of the slab over about 1.8 Å from its site. It has to repeat with the cell, so an order that doesn't fit is missed. Copies may not come within bonding distance, of about 1.25 single bonds, except by metal, Si or B atoms, or as bare P. Nothing here tests a layer against breaking up, or against a compound of the film.", "known_errors": ["Against 9 binding energies of H, O and small molecules on Ru, Rh and Ir, derived from measurements, the mean absolute error was 0.33 eV (29% of the mean size) in rev-vdW-DF2, 0.49 (43%) in r²SCAN+rVV10, 0.33 (29%) in optB88-vdW and 0.29 (25%) in RPBE. In rev-vdW-DF2, all of them were too strong. RPBE's error is mostly that of NH₃ and two alkanes, which it binds too weakly or not at all. In rev-vdW-DF2, 7 differences between them of over 0.2 eV (0.61 on average) were 25% off, and 100% had the right sign. So rev-vdW-DF2 missed our pass mark (0.2 eV and 25%, with differences under 50% off and 85% right in sign). Trends between faces are barely tested. No measured case had a halogen, a precursor or a large ligand, or was on Mo or a compound.", "Against the 7 densest layers seen in vacuum on Ru and Rh, the mean absolute error was 0.10 of a layer (17% of the mean size) in rev-vdW-DF2, 0.14 (23%) in r²SCAN+rVV10, 0.10 (17%) in optB88-vdW and 0.08 (14%) in RPBE. Ours end where one more molecule binds by under 30 kT, partly at assumed temperatures, and Cl's and Br's were 56% and 31% too dense in rev-vdW-DF2, though slow sticking may limit the measured ones. Against 2 measured falls of binding with coverage on Ru, the mean absolute error was 0.18 eV (41% of the mean size) in rev-vdW-DF2, 0.15 (34%) in r²SCAN+rVV10, 0.18 (40%) in optB88-vdW and 0.07 (16%) in RPBE. So rev-vdW-DF2 met our pass mark (20% in the layers, and 0.2 eV and 50% in the falls). No measured case was of a large ligand, or on Mo or a compound.", "For 42 random fragments and faces, a search twice as long from another seed differed by 0.010 eV a copy on average over 216 counts (4% of their mean change with coverage), and 0.24 at worst, where no atom of the slab had moved by over 0.8 Å. Where one had, it was 0.037 eV a copy on average over 69 counts (11% of their mean change with coverage), and 0.23 at worst.", "In 54 random cases with no spin in the narrower cells, VASP's r²SCAN+rVV10 gave the changes in a copy's mean energy with coverage within 0.011 eV of this program's on average (2.4% of their mean size), and 0.05 eV at worst."], "search": "At each count the learned potential PET-MAD began 64 to 96 relaxations, of ordered and random arrangements and of changes to the lowest. Another learned potential also ranked the lowest, with short anneals. DFT relaxed up to 4 of each count, and a lower one may exist.", "reaction": "2 CH4(g) → CHC* + 3.5 H2(g)", "how_to_read": "A further copy's energy is the mean for those added since the row before. Structures have z from the clean slab's highest atom. Distances between copies leave out H. Only the last listed copy vibrates, with everything else still, and it needn't be a typical one.", "clean_face_in_rev-vdW-DF2": {"sides_Å": [[10.74, 0.0], [0.0, 10.42]], "repeats_of_its_smallest_cell": 4, "work_function_eV": 4.28, "highest_atoms_Å": "N 3.90 6.23 -2.36; N 9.27 8.84 -2.36; N 3.90 1.02 -2.36; N 9.27 3.63 -2.36; N 3.04 3.61 -1.82; N 8.41 6.21 -1.82; N 3.04 8.82 -1.82; N 8.41 1.00 -1.82; Ta 4.98 2.63 -1.22; Ta 10.35 5.23 -1.22; Ta 4.98 7.84 -1.22; Ta 10.35 0.02 -1.22; Ta 1.49 2.60 -0.89; Ta 6.86 5.21 -0.89; Ta 1.49 7.81 -0.89; Ta 6.86 0.00 -0.89; N 1.63 5.80 -0.83; N 7.01 8.41 -0.83; N 1.64 0.59 -0.83; N 7.01 3.20 -0.83; Ta 3.73 5.24 -0.56; Ta 9.10 7.85 -0.56; Ta 3.73 0.03 -0.56; Ta 9.10 2.64 -0.56; N 10.74 3.59 0.00; N 5.37 6.20 0.00; N 10.74 8.80 0.00; N 5.37 0.99 0.00"}, "layers": [{"copies": 1, "per_nm²": 0.9, "each_further_copy_eV": {"rev-vdW-DF2": 1.87, "r²SCAN+rVV10": 2.04, "optB88-vdW": 1.85, "RPBE": 2.59, "range": "0.74 eV, 35% of their mean size (0.19 eV without RPBE)", "signs": "agree"}, "in_rev-vdW-DF2": {"copies_by_their_bonds": {"C to 3 Ta (×2)": 1}, "bonds_to_the_slab_Å": {"C–Ta": "2.10 to 2.62"}, "mean_bader_charge_e": -1.5, "work_function_eV": 4.38, "largest_move_of_a_slab_atom_Å": 0.18, "the_last_copy's_wavenumbers_cm-1": "246 364 443 454 468 730 972 1262 2864", "structure_Å": "C 8.68 4.63 0.45; C 8.93 5.97 0.72; H 9.15 6.27 1.77"}}, {"copies": 3, "per_nm²": 2.7, "each_further_copy_eV": {"rev-vdW-DF2": 2.02, "r²SCAN+rVV10": 2.23, "optB88-vdW": 1.97, "RPBE": 2.75, "range": "0.78 eV, 35% of their mean size (0.26 eV without RPBE)", "signs": "agree"}, "mean_of_all_copies_eV": {"rev-vdW-DF2": 1.97, "r²SCAN+rVV10": 2.17, "optB88-vdW": 1.93, "RPBE": 2.69}, "in_rev-vdW-DF2": {"copies_by_their_bonds": {"C to 2 Ta; C to 3 Ta": 2, "C to 3 Ta (×2)": 1}, "bonds_to_the_slab_Å": {"C–Ta": "2.08 to 2.73"}, "to_the_nearest_other_copy_Å": "3.78 to 5.11", "mean_bader_charge_e": -1.35, "work_function_eV": 4.58, "largest_move_of_a_slab_atom_Å": 0.23, "the_last_copy_is_bonded": "C to 2 Ta; C to 3 Ta", "the_last_copy's_wavenumbers_cm-1": "269 324 401 476 521 562 893 1361 3054", "structure_Å": "C 3.34 7.27 0.49; C 3.76 8.55 0.76; H 4.08 8.81 1.79; C 8.68 -0.56 0.47; C 8.99 0.75 0.77; H 9.22 1.02 1.82; C 3.15 3.04 0.60; C 4.35 3.64 0.80; H 5.16 3.49 1.52"}}, {"copies": 4, "per_nm²": 3.6, "each_further_copy_eV": {"rev-vdW-DF2": 1.93, "r²SCAN+rVV10": 2.05, "optB88-vdW": 1.88, "RPBE": 2.69, "range": "0.81 eV, 38% of their mean size (0.17 eV without RPBE)", "signs": "agree"}, "mean_of_all_copies_eV": {"rev-vdW-DF2": 1.96, "r²SCAN+rVV10": 2.14, "optB88-vdW": 1.92, "RPBE": 2.69}, "in_rev-vdW-DF2": {"copies_by_their_bonds": {"C to 2 Ta; C to 3 Ta": 4}, "bonds_to_the_slab_Å": {"C–Ta": "2.21 to 2.44"}, "to_the_nearest_other_copy_Å": "3.97", "mean_bader_charge_e": -1.36, "work_function_eV": 4.56, "largest_move_of_a_slab_atom_Å": 0.21, "the_last_copy's_wavenumbers_cm-1": "193 331 391 414 500 716 1003 1262 2907", "structure_Å": "C 3.32 2.12 0.48; C 3.75 3.39 0.78; H 4.09 3.62 1.81; C 3.32 7.33 0.48; C 3.75 8.60 0.77; H 4.08 8.83 1.81; C 8.69 4.72 0.48; C 9.12 6.00 0.78; H 9.45 6.22 1.81; C 8.69 -0.49 0.48; C 9.12 0.79 0.78; H 9.46 1.01 1.81"}}, {"copies": 5, "per_nm²": 4.5, "each_further_copy_eV": {"rev-vdW-DF2": 4.0, "r²SCAN+rVV10": 4.45, "optB88-vdW": 4.09, "RPBE": 4.92, "range": "0.92 eV, 21% of their mean size (0.45 eV without RPBE)", "signs": "agree"}, "mean_of_all_copies_eV": {"rev-vdW-DF2": 2.37, "r²SCAN+rVV10": 2.6, "optB88-vdW": 2.35, "RPBE": 3.14}, "in_rev-vdW-DF2": {"copies_by_their_bonds": {"C to 2 Ta; C to 3 Ta": 3, "C to 3 Ta (×2)": 1, "C to 1 N and 1 Ta (×2)": 1}, "bonds_to_the_slab_Å": {"C–N": "1.39 to 1.46", "C–Ta": "2.07 to 2.78"}, "to_the_nearest_other_copy_Å": "2.84 to 3.96", "mean_bader_charge_e": -1.03, "work_function_eV": 4.48, "largest_move_of_a_slab_atom_Å": 0.28, "the_last_copy_is_bonded": "C to 2 Ta; C to 3 Ta", "the_last_copy's_wavenumbers_cm-1": "275 320 384 422 526 672 982 1339 2965", "structure_Å": "C 8.53 0.43 0.57; C 9.71 1.04 0.82; H 10.53 0.86 1.51; C 3.27 7.34 0.44; C 3.67 8.64 0.73; H 3.98 8.89 1.77; C 3.32 2.17 0.46; C 3.79 3.43 0.77; H 4.19 3.61 1.78; C 7.26 7.63 0.52; C 6.39 6.64 0.98; H 6.54 6.16 1.95; C 8.80 4.70 0.52; C 9.46 5.85 0.79; H 9.94 6.06 1.76"}}, {"copies": 6, "per_nm²": 5.4, "each_further_copy_eV": {"rev-vdW-DF2": 4.06, "r²SCAN+rVV10": 4.46, "optB88-vdW": 4.03, "RPBE": 4.83, "range": "0.80 eV, 18% of their mean size (0.43 eV without RPBE)", "signs": "agree"}, "mean_of_all_copies_eV": {"rev-vdW-DF2": 2.65, "r²SCAN+rVV10": 2.91, "optB88-vdW": 2.63, "RPBE": 3.42}, "in_rev-vdW-DF2": {"copies_by_their_bonds": {"C to 2 Ta; C to 3 Ta": 4, "C to 1 N and 1 Ta; C to 1 N and 2 Ta": 1, "C to 1 N and 1 Ta; C to 1 Ta": 1}, "bonds_to_the_slab_Å": {"C–N": "1.30 to 1.46", "C–Ta": "2.07 to 2.78"}, "to_the_nearest_other_copy_Å": "2.78 to 3.55", "mean_bader_charge_e": -0.84, "work_function_eV": 4.4, "largest_move_of_a_slab_atom_Å": 0.56, "the_last_copy_is_bonded": "C to 2 Ta; C to 3 Ta", "the_last_copy's_wavenumbers_cm-1": "309 335 433 451 535 648 980 1299 2964", "structure_Å": "C 8.53 0.46 0.56; C 9.71 1.08 0.81; H 10.51 0.91 1.53; C 3.24 7.37 0.47; C 3.74 8.63 0.74; H 4.13 8.85 1.76; C 3.28 2.31 0.46; C 4.13 3.39 0.78; H 4.90 3.31 1.56; C 7.22 7.58 0.50; C 6.34 6.61 0.97; H 6.49 6.12 1.94; C 1.04 4.20 1.03; C 1.95 4.88 1.63; H 2.04 5.27 2.64; C 8.80 4.71 0.48; C 9.47 5.88 0.75; H 9.97 6.08 1.71"}}, {"copies": 7, "per_nm²": 6.3, "each_further_copy_eV": {"rev-vdW-DF2": 4.43, "r²SCAN+rVV10": 4.8, "optB88-vdW": 4.39, "RPBE": 5.03, "range": "0.64 eV, 14% of their mean size (0.41 eV without RPBE)", "signs": "agree"}, "mean_of_all_copies_eV": {"rev-vdW-DF2": 2.9, "r²SCAN+rVV10": 3.18, "optB88-vdW": 2.88, "RPBE": 3.65}, "in_rev-vdW-DF2": {"copies_by_their_bonds": {"C to 3 Ta (×2)": 2, "C to 2 Ta; C to 3 Ta": 2, "C to 1 N": 1, "C to 1 N and 1 Ta; C to 1 N and 2 Ta": 1, "C to 1 N and 1 Ta; C to 1 Ta": 1}, "bonds_to_the_slab_Å": {"C–N": "1.30 to 1.44", "C–Ta": "2.09 to 2.74"}, "to_the_nearest_other_copy_Å": "2.80 to 3.02", "mean_bader_charge_e": -0.71, "work_function_eV": 4.27, "largest_move_of_a_slab_atom_Å": 0.57, "the_last_copy_is_bonded": "C to 2 Ta; C to 3 Ta", "the_last_copy's_wavenumbers_cm-1": "316 330 410 453 543 662 985 1262 2943", "structure_Å": "C 0.53 9.25 1.47; C 0.82 9.72 2.55; H 1.07 10.13 3.51; C 8.70 -0.51 0.38; C 8.97 0.84 0.69; H 9.27 1.06 1.73; C 3.25 7.31 0.45; C 3.71 8.60 0.70; H 3.99 8.86 1.74; C 3.29 2.29 0.48; C 4.16 3.34 0.80; H 4.92 3.26 1.60; C 7.18 7.52 0.43; C 6.32 6.55 0.94; H 6.52 6.05 1.89; C 1.04 4.15 1.03; C 1.95 4.85 1.63; H 1.98 5.32 2.61; C 8.81 4.76 0.48; C 9.48 5.93 0.77; H 10.01 6.08 1.72"}}, {"copies": 8, "per_nm²": 7.1, "each_further_copy_eV": {"rev-vdW-DF2": 4.37, "r²SCAN+rVV10": 4.75, "optB88-vdW": 4.32, "RPBE": 4.96, "range": "0.64 eV, 14% of their mean size (0.43 eV without RPBE)", "signs": "agree"}, "mean_of_all_copies_eV": {"rev-vdW-DF2": 3.09, "r²SCAN+rVV10": 3.38, "optB88-vdW": 3.06, "RPBE": 3.81}, "in_rev-vdW-DF2": {"copies_by_their_bonds": {"C to 1 N": 2, "C to 3 Ta (×2)": 2, "C to 2 Ta; C to 3 Ta": 2, "C to 1 N and 1 Ta; C to 1 N and 2 Ta": 1, "C to 1 N and 1 Ta; C to 1 Ta": 1}, "bonds_to_the_slab_Å": {"C–N": "1.30 to 1.44", "C–Ta": "2.09 to 2.69"}, "to_the_nearest_other_copy_Å": "2.76 to 3.01", "mean_bader_charge_e": -0.6, "work_function_eV": 4.12, "largest_move_of_a_slab_atom_Å": 0.55, "the_last_copy_is_bonded": "C to 2 Ta; C to 3 Ta", "the_last_copy's_wavenumbers_cm-1": "321 335 421 459 543 661 992 1248 2943", "structure_Å": "C 0.50 9.24 1.49; C 0.76 9.70 2.58; H 1.00 10.10 3.54; C 8.72 -0.53 0.37; C 8.94 0.83 0.66; H 9.18 1.06 1.72; C 5.76 1.03 1.48; C 6.00 1.07 2.67; H 6.23 1.11 3.71; C 3.25 7.30 0.45; C 3.61 8.63 0.68; H 3.83 8.93 1.73; C 3.29 2.24 0.44; C 4.12 3.33 0.77; H 4.81 3.29 1.63; C 7.20 7.51 0.43; C 6.34 6.55 0.94; H 6.54 6.04 1.89; C 1.04 4.16 1.03; C 1.97 4.83 1.61; H 2.03 5.28 2.60; C 8.81 4.75 0.47; C 9.48 5.92 0.76; H 10.01 6.06 1.72"}}, {"copies": 9, "per_nm²": 8.0, "mean_of_all_copies_eV": {"rev-vdW-DF2": 3.27, "r²SCAN+rVV10": 3.57, "optB88-vdW": 3.23, "RPBE": 3.96}, "in_rev-vdW-DF2": {"copies_by_their_bonds": {"C to 1 N": 4, "C to 3 Ta (×2)": 2, "C to 2 Ta; C to 3 Ta": 2, "C to 1 N and 3 Ta; C to 1 Ta": 1}, "bonds_to_the_slab_Å": {"C–N": "1.30 to 1.49", "C–Ta": "2.04 to 2.64"}, "to_the_nearest_other_copy_Å": "2.40 to 3.10", "mean_bader_charge_e": -0.52, "work_function_eV": 4.27, "largest_move_of_a_slab_atom_Å": 1.4, "the_last_copy_is_bonded": "C to 1 N and 3 Ta; C to 1 Ta", "the_last_copy's_wavenumbers_cm-1": "225 398 445 544 626 852 1057 1378 3091", "structure_Å": "C 8.63 4.61 0.46; C 8.70 5.92 0.76; H 8.75 6.24 1.82; C 3.15 3.03 0.57; C 4.35 3.64 0.76; H 5.09 3.60 1.57; C 8.86 -0.59 0.37; C 8.93 0.79 0.66; H 9.12 1.07 1.72; C 0.02 7.82 2.05; C -0.05 7.98 3.26; H -0.10 8.14 4.31; C 3.35 7.24 0.47; C 3.96 8.42 0.79; H 4.36 8.63 1.79; C 5.85 6.44 1.39; C 6.14 6.72 2.55; H 6.42 6.94 3.55; C 5.59 1.00 1.49; C 5.79 1.02 2.69; H 5.96 1.05 3.74; C 0.33 4.04 1.44; C 0.54 4.46 2.57; H 0.76 4.84 3.54; C 1.19 -0.29 0.13; C 2.13 -0.48 1.10; H 1.93 -1.03 2.02"}}, {"copies": 10, "per_nm²": 8.9, "mean_of_all_copies_eV": {"rev-vdW-DF2": 3.37, "r²SCAN+rVV10": 3.69, "optB88-vdW": 3.31, "RPBE": 4.07}, "in_rev-vdW-DF2": {"copies_by_their_bonds": {"C to 2 Ta; C to 3 Ta": 3, "C to 1 Ta": 3, "C to 2 Ta; C to 4 Ta": 1, "C to 1 N and 1 Ta": 1, "C to 1 N": 1, "C to 1 N and 1 Ta; C to 1 N and 2 Ta": 1}, "bonds_to_the_slab_Å": {"C–N": "1.34 to 1.46", "C–Ta": "2.06 to 2.79"}, "to_the_nearest_other_copy_Å": "2.51 to 2.82", "mean_bader_charge_e": -0.5, "work_function_eV": 4.21, "largest_move_of_a_slab_atom_Å": 0.31, "the_last_copy_is_bonded": "C to 1 N and 1 Ta; C to 1 N and 2 Ta", "the_last_copy's_wavenumbers_cm-1": "383 485 584 730 800 890 1178 1319 3056", "structure_Å": "C 8.59 5.17 0.51; C 9.64 5.94 0.79; H 10.22 6.12 1.70; C -0.03 8.75 1.52; C -0.18 8.71 2.73; H -0.31 8.73 3.79; C 3.17 8.15 0.55; C 4.37 8.68 0.73; H 5.00 8.93 1.59; C 8.55 0.27 0.54; C 9.74 0.87 0.75; H 10.45 0.94 1.58; C 8.07 2.92 1.61; C 7.54 3.04 2.71; H 7.10 3.13 3.68; C 2.92 5.88 1.59; C 2.58 6.40 2.65; H 2.27 6.87 3.56; C 2.86 0.45 1.63; C 2.44 0.64 2.77; H 2.08 0.82 3.75; C 0.34 3.62 1.46; C 0.58 3.67 2.65; H 0.87 3.74 3.68; C 3.21 2.92 0.49; C 4.37 3.51 0.79; H 5.22 3.32 1.46; C 7.22 7.58 0.50; C 6.33 6.58 0.94; H 6.43 6.09 1.92"}}, {"copies": 12, "per_nm²": 10.7, "each_further_copy_eV": {"rev-vdW-DF2": 4.55, "r²SCAN+rVV10": 4.94, "optB88-vdW": 4.39, "RPBE": 5.3, "range": "0.91 eV, 19% of their mean size (0.55 eV without RPBE)", "signs": "agree"}, "mean_of_all_copies_eV": {"rev-vdW-DF2": 3.57, "r²SCAN+rVV10": 3.9, "optB88-vdW": 3.49, "RPBE": 4.28}, "in_rev-vdW-DF2": {"copies_by_their_bonds": {"C to 2 Ta; C to 3 Ta": 4, "C to 1 N": 4, "C to 1 Ta": 4}, "bonds_to_the_slab_Å": {"C–N": "1.34", "C–Ta": "2.12 to 2.46"}, "to_the_nearest_other_copy_Å": "2.53 to 2.81", "mean_bader_charge_e": -0.39, "work_function_eV": 3.94, "largest_move_of_a_slab_atom_Å": 0.25, "the_last_copy_is_bonded": "C to 1 Ta", "the_last_copy's_wavenumbers_cm-1": "120 126 251 327 375 590 635 1959 3361", "structure_Å": "C 3.19 8.19 0.50; C 4.39 8.72 0.75; H 5.02 8.95 1.60; C 5.62 6.32 1.50; C 5.79 6.39 2.71; H 5.97 6.52 3.75; C 3.19 2.97 0.50; C 4.39 3.51 0.75; H 5.02 3.74 1.60; C 8.56 5.58 0.50; C 9.76 6.12 0.75; H 10.39 6.34 1.60; C 2.79 0.67 1.49; C 2.30 1.10 2.53; H 1.88 1.49 3.44; C 8.15 3.29 1.49; C 7.66 3.73 2.52; H 7.24 4.12 3.43; C 8.15 8.50 1.49; C 7.65 8.93 2.52; H 7.22 9.33 3.42; C 5.62 1.11 1.50; C 5.79 1.19 2.70; H 5.98 1.32 3.75; C 8.56 0.37 0.50; C 9.76 0.91 0.75; H 10.39 1.13 1.61; C 0.25 8.92 1.50; C 0.42 8.99 2.71; H 0.60 9.12 3.75; C 0.25 3.71 1.50; C 0.42 3.77 2.70; H 0.61 3.89 3.75; C 2.78 5.89 1.49; C 2.28 6.31 2.53; H 1.85 6.70 3.43"}}], "denser_layers": "With 13 copies PET-MAD's relaxations left no such layer: two copies came within bonding distance (32 starts). DFT didn't try that count. So the last row is where the search ended, and a real layer may saturate before or after it.", "unevenness": "In rev-vdW-DF2 these counts lie above patches of a thinner and a denser layer: 9 (0.29 eV a cell). Either the copies gather into islands, or the denser layer rebuilds the face, or the cell or the search missed a lower arrangement.", "lower_structures": ["In rev-vdW-DF2, with 9 in the cell, a start in which two copies came within bonding distance ended 1.76 eV a cell lower, so that layer is at best metastable.", "In rev-vdW-DF2, with 10 in the cell, a start in which two copies came within bonding distance ended 1.53 eV a cell lower, so that layer is at best metastable.", "In rev-vdW-DF2, with 12 in the cell, a start in which two copies came within bonding distance ended 0.82 eV a cell lower, so that layer is at best metastable."], "whether_the_methods_agree_on_further_copies": {"margin_eV": 0.05, "on_each_member's_sign": {"agree": 8, "disagree": 0}, "on_each_pair's_order": {"agree": 23, "disagree": 1, "too_close_to_tell": 4}}, "doubts": ["Some of these results are doubtful; see the notes after them."], "notes_on_the_results": {"doubts": ["With 9, 10 in the cell, the vibrating copy is bonded to a light atom of the slab, which is held still. By the reduced mass that can put the bond's stretch a quarter or more too low.", "With 9 in the cell, atoms of the slab move by up to 1.4 Å, which the listed structures don't show. So those energies include a lifting of atoms or a rebuilding of the face, which wasn't searched for itself. They can lie several eV a cell above the lowest, so no further copy's energy is listed between such a row and the next."]}, "run_times": ["a search for a fragment's layers with the learned potential PET-MAD (144 atoms): 4,036 s on 16 vCPUs (Intel Xeon).", "anneals by molecular dynamics, and relaxations with a learned potential, and not DFT, 10 runs (99 to 132 atoms): 98 to 152 s each on one shared H100.", "relaxations with a learned potential, and not DFT, 10 runs (99 to 132 atoms): 1 to 4 s each on one shared H100.", "rev-vdW-DF2 relaxation of a slab in our DFT code, 41 runs (96 to 132 atoms): 72 to 1,540 s each on 16 vCPUs (AMD EPYC, Intel Xeon).", "rev-vdW-DF2 single point on a slab in our DFT code, with a search for lower electronic states, 11 runs (96 to 126 atoms): 88 to 1,717 s each on 16 vCPUs (AMD EPYC, Intel Xeon).", "r²SCAN+rVV10 single point on a slab in our DFT code, with a search for lower electronic states, 11 runs (96 to 132 atoms): 280 to 1,094 s each on 16 vCPUs (AMD EPYC, Intel Xeon).", "optB88-vdW single point on a slab in our DFT code, with a search for lower electronic states, 11 runs (96 to 132 atoms): 105 to 462 s each on 16 vCPUs (AMD EPYC, Intel Xeon).", "RPBE single point on a slab in our DFT code, with a search for lower electronic states, 11 runs (96 to 132 atoms): 103 to 339 s each on 16 vCPUs (AMD EPYC, Intel Xeon).", "rev-vdW-DF2 force constants of an adsorbate by finite differences in our DFT code, 10 runs (99 to 132 atoms): 486 to 2,127 s each on 16 vCPUs (AMD EPYC, Intel Xeon).", "a run of our DFT code that needed more memory (132 atoms): 2,373 s on 16 vCPUs (Intel Xeon).", "rev-vdW-DF2 single point on a slab in our DFT code, with a search for lower electronic states (132 atoms): 442 s on 32 vCPUs (AMD EPYC)."]}